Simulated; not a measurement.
{"material": "amorphous In₆₂Zn₂₄Al₉Ga₅ oxide", "family": "amorphous oxide semiconductors", "design": {"base": "In", "second": "Ga", "second_percent": 5, "third": "Zn", "third_percent": 24, "fourth": "Al", "fourth_percent": 9}, "nominal_atomic_percent": {"Al": 3.78, "Ga": 2.1, "In": 26.05, "O": 57.98, "Zn": 10.08}, "method": "One cell of this glass, which learned potentials quenched from the melt and DFT then relaxed. One cell's values scatter about the glass's. Springs kept the hot anions from pairing. So fast a quench leaves more disorder than a real glass has, and the composition may really crystallise or unmix. VASP then calculated the cells in r²SCAN+rVV10 at one k-point, without spin. A cell counts as relaxed if no force is over 0.15 eV/Å. A learned potential proposes how the ions follow a strain or a field, and directions in which it slides are pinned. That can leave one cell's modulus a fifth too high. The moduli are Voigt's averages, an upper bound. Neighbours are counted within 1.32 times the cation's usual distance to its three nearest anions, and their means are over the cations. The mean bond length averages each kind of bond's median. The formation energy is from the elements' crystals and molecules, whose runs had their own cutoff and k-meshes, with no correction. The electrons' responses are plain r²SCAN's. ε∞ is from our DFT code, by perturbation theory on a 3×3×3 mesh, with the cells as VASP had relaxed them. The ions' part of κ is VASP's, with Born charges from a finite field at one k-point. The spectrum is VASP's, of independent electrons on a 3×3×3 mesh, with the empty bands raised by HSE06's shift. Tauc's line is fitted where α is 30,000 to 200,000 per cm, and no gap is given where it ends well below the cells' lowest transitions. The index is at 633 nm, from our DFT code's ε∞, with that spectrum's dispersion.", "check_against_measurements": {"summary": "Against measurements on dense films and bulk glasses of oxides and oxynitrides, this method's mean error, and its root-mean-square error in a change, were: density 1% low and 5% (45 cases); Young's modulus 18% low and 21% (29 cases); index 1% high and 3% (34 cases); dielectric constant κ 3% low and 37% (76 cases); Tauc gap 13% low and 23% (31 cases, and 1 with no value). Over amorphous materials of all sorts, they were 1% high and 2% for 50 bond lengths, and 1% high and 13% for 53 coordination numbers. No formation energy or thermal conductivity was compared. Those cases had ε∞ from VASP's finite field at one k-point, so the index and κ with our DFT code's ε∞ haven't been compared with measurements.", "properties": {"density": {"bar": "met", "least_change_taken_as_resolved": "12%"}, "Young's modulus": {"bar": "missed, with an error in a change of 21% (23% among films), against a bar of 11% and 64% for predicting no change", "least_change_taken_as_resolved": "26%"}, "refractive index": {"bar": "missed, with an error in a change of 4.1% among films, against a bar of 3.5% and 19% for predicting no change", "least_change_taken_as_resolved": "7%"}, "dielectric constant κ": {"bar": "missed, with an error in a change of 37% (45% among films), against a bar of 15% and 90% for predicting no change", "least_change_taken_as_resolved": "57%"}, "mean bond length": {"bar": "missed, with an error in a change of 2.7% among films, against a bar of 2% and 22% for predicting no change", "least_change_taken_as_resolved": "4%"}, "mean coordination number": {"bar": "missed, with an error in a change of 13% (15% among films), against a bar of 10% and 69% for predicting no change", "least_change_taken_as_resolved": "17%"}}}, "atoms_in_the_cell": {"Al": 4, "Ga": 2, "In": 26, "O": 58, "Zn": 10}, "density_g_per_cm3": 6.284, "youngs_modulus_gpa": 110.098, "mean_coordination": 5.048, "mean_bond_length_angstrom": 2.075, "formation_energy_ev_per_atom": -1.877, "static_dielectric_constant": 15.032, "refractive_index": 2.138, "bulk_modulus_gpa": 105.869, "shear_modulus_gpa": 41.494, "electronic_dielectric_constant": 4.309, "hse06_gap_between_levels_at_gamma_ev": 2.353, "failures": [], "structure_from_the_learned_potential": {"cubic_cell_side_angstrom": 10.86, "positions_angstrom": {"Al": [[7.295, 0.263, 2.931], [8.26, 2.727, 3.938], [5.999, 8.537, 4.706], [0.859, 0.033, 6.194]], "Ga": [[9.133, 6.163, 3.432], [2.94, 5.041, 10.829]], "In": [[0.837, 3.666, 7.943], [3.471, 5.652, 5.187], [5.752, 0.94, 5.936], [5.627, 2.763, 10.554], [6.898, 0.181, 9.134], [4.445, 4.956, 8.222], [9.914, 6.018, 6.553], [1.79, 7.303, 8.122], [4.564, 7.989, 9.878], [3.179, 0.487, 8.941], [10.391, 6.328, 10.344], [5.531, 6.146, 1.925], [4.402, 10.823, 1.092], [10.72, 0.35, 3.017], [2.858, 0.667, 4.174], [0.909, 8.313, 4.553], [0.647, 3.162, 4.524], [1.621, 5.779, 2.5], [8.036, 3.081, 7.436], [5.194, 3.089, 2.89], [6.739, 5.282, 5.391], [1.486, 8.966, 0.625], [9.914, 9.022, 8.458], [1.796, 2.143, 0.702], [7.004, 7.546, 7.624], [8.522, 10.271, 5.575]], "O": [[5.259, 9.771, 5.723], [0.128, 10.73, 7.762], [4.182, 1.272, 7.277], [0.615, 8.341, 9.632], [8.443, 8.9, 7.027], [6.216, 9.059, 8.955], [8.902, 4.8, 10.633], [9.865, 2.006, 4.053], [0.257, 7.765, 6.635], [8.763, 7.302, 9.351], [4.417, 2.049, 4.631], [1.55, 1.6, 5.714], [8.054, 5.406, 7.426], [7.413, 9.329, 3.986], [3.108, 6.387, 9.528], [4.133, 2.134, 1.362], [2.192, 9.871, 5.576], [8.469, 6.478, 5.078], [6.469, 3.64, 8.778], [7.461, 0.886, 4.638], [8.907, 10.732, 2.28], [5.996, 7.22, 5.858], [3.294, 7.093, 6.708], [3.91, 3.81, 9.884], [1.718, 2.077, 9.129], [2.629, 7.229, 3.868], [1.011, 9.48, 2.645], [5.411, 7.82, 3.222], [0.723, 6.964, 1.018], [7.424, 0.963, 7.286], [2.216, 4.384, 3.982], [7.087, 2.12, 2.666], [1.493, 1.674, 2.843], [1.437, 4.217, 0.693], [0.33, 5.663, 8.517], [5.812, 6.392, 8.917], [2.323, 0.149, 0.117], [9.807, 2.73, 8.511], [8.033, 6.738, 2.079], [10.604, 4.101, 6.152], [10.522, 10.247, 5.012], [8.67, 10.029, 9.939], [4.962, 4.517, 6.273], [2.598, 4.306, 7.073], [7.522, 3.346, 5.436], [7.605, 1.762, 10.473], [6.111, 7.615, 0.498], [3.577, 8.75, 0.776], [6.146, 4.275, 1.122], [4.01, 10.329, 3.076], [3.248, 9.231, 8.532], [8.806, 4.305, 3.148], [0.024, 6.51, 3.79], [5.027, 0.716, 10.004], [6.43, 10.361, 1.58], [5.328, 5.006, 3.732], [3.529, 5.835, 1.499], [10.512, 1.542, 0.236]], "Zn": [[0.005, 1.103, 9.207], [7.446, 5.302, 9.356], [7.572, 8.401, 10.413], [3.736, 9.009, 6.614], [3.566, 2.831, 6.341], [8.794, 0.477, 0.518], [7.036, 8.515, 2.129], [9.235, 2.927, 10.404], [3.623, 8.461, 2.777], [7.999, 4.675, 1.471]]}}, "structure_relaxed_by_dft": {"cubic_cell_side_angstrom": 10.836, "positions_angstrom": {"Al": [[7.267, 0.257, 2.915], [8.223, 2.694, 3.944], [5.991, 8.534, 4.697], [0.87, 0.054, 6.18]], "Ga": [[9.132, 6.143, 3.435], [2.91, 5.012, 10.79]], "In": [[0.831, 3.655, 7.934], [3.473, 5.652, 5.175], [5.743, 0.985, 5.929], [5.618, 2.738, 10.535], [6.895, 0.173, 9.098], [4.456, 4.89, 8.209], [9.887, 6.01, 6.549], [1.791, 7.287, 8.111], [4.554, 7.961, 9.849], [3.162, 0.483, 8.917], [10.361, 6.313, 10.342], [5.506, 6.142, 1.905], [4.401, 10.78, 1.067], [10.699, 0.357, 2.998], [2.861, 0.666, 4.141], [0.927, 8.302, 4.566], [0.627, 3.174, 4.506], [1.621, 5.769, 2.499], [8.028, 3.09, 7.425], [5.166, 3.09, 2.88], [6.715, 5.276, 5.377], [1.478, 8.952, 0.632], [9.911, 8.985, 8.408], [1.798, 2.14, 0.705], [6.992, 7.525, 7.605], [8.507, 10.29, 5.568]], "O": [[5.261, 9.785, 5.703], [0.16, 10.703, 7.756], [4.163, 1.286, 7.263], [0.613, 8.315, 9.624], [8.407, 8.907, 7.009], [6.197, 9.04, 8.928], [8.886, 4.783, 10.621], [9.835, 1.982, 4.077], [0.239, 7.769, 6.643], [8.741, 7.274, 9.31], [4.401, 2.052, 4.613], [1.559, 1.628, 5.709], [8.03, 5.383, 7.413], [7.402, 9.331, 3.974], [3.105, 6.357, 9.495], [4.114, 2.12, 1.357], [2.199, 9.871, 5.552], [8.437, 6.48, 5.073], [6.436, 3.618, 8.752], [7.436, 0.909, 4.61], [8.888, 10.7, 2.281], [5.959, 7.215, 5.848], [3.243, 7.113, 6.652], [3.888, 3.763, 9.872], [1.711, 2.076, 9.121], [2.629, 7.21, 3.852], [1.03, 9.469, 2.657], [5.416, 7.801, 3.214], [0.69, 6.967, 1.053], [7.434, 0.968, 7.258], [2.224, 4.369, 3.977], [7.061, 2.122, 2.636], [1.491, 1.689, 2.838], [1.392, 4.215, 0.695], [0.329, 5.646, 8.515], [5.788, 6.369, 8.893], [2.315, 0.144, 0.121], [9.79, 2.703, 8.5], [8.059, 6.721, 2.057], [10.565, 4.09, 6.148], [10.508, 10.232, 5.008], [8.673, 9.999, 9.893], [4.949, 4.499, 6.248], [2.583, 4.319, 7.063], [7.479, 3.334, 5.428], [7.59, 1.749, 10.443], [6.106, 7.596, 0.492], [3.568, 8.712, 0.767], [6.13, 4.281, 1.092], [4.032, 10.311, 3.055], [3.234, 9.205, 8.514], [8.808, 4.273, 3.156], [0.046, 6.479, 3.835], [5.019, 0.702, 9.968], [6.435, 10.327, 1.543], [5.322, 5.006, 3.71], [3.514, 5.79, 1.491], [10.49, 1.535, 0.274]], "Zn": [[0.001, 1.086, 9.211], [7.419, 5.291, 9.362], [7.561, 8.385, 10.38], [3.749, 9.007, 6.597], [3.483, 2.812, 6.3], [8.765, 0.449, 0.514], [7.064, 8.486, 2.126], [9.223, 2.914, 10.397], [3.625, 8.443, 2.771], [7.976, 4.645, 1.486]]}}, "run_times": ["r²SCAN response to a field in our DFT code, 4 runs (100 atoms): 26 to 29 s each on one H100."]}